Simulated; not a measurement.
{"film": "amorphous GeS₂", "guest": "Nb", "charge": "0", "method": "Plane-wave PAW DFT in our DFT code, at Γ, in fixed periodic cells with one added atom of the guest. Many starts were proposed by a learned potential, and r²SCAN found every structure here, with a cutoff of 330 eV, coarse grids and a held total spin. Energies are single points at those structures, with a free spin and the program's search for lower electronic states, in r²SCAN, r²SCAN+rVV10 and PBEsol at 570 eV, and in HSE06 and DD-PBE0 at 510 eV. (The cutoffs are smooth, and the program's warnings quote their upper ends, 10% higher.) Another method may prefer another site, spin or path than r²SCAN's. DD-PBE0 is PBE0 with 1/ε∞ of exact exchange, here 0.23. A full shell with a wide gap was tested for a magnetic state only in r²SCAN. There is no spin–orbit coupling, and no thermal or zero-point term. A cell's highest filled and lowest empty Kohn–Sham levels are given where they lie at the guest, shifted for its images, which can put them outside the gap.", "cells": "The film is modelled by 6 periodic cells, with no surface, which were chosen from 10 for a low energy and a wide gap. First a learned NEP potential quenched them from the melt at a median rate of about 0.5 K/ps under 0.3 GPa, and the learned PET-MAD-S 1.6 annealed those. r²SCAN, in an earlier build of our DFT code, then aged each by keeping whichever of over 100 local disturbances lowered it, and r²SCAN+rVV10 relaxed it to zero stress. This record uses 2 of them. ", "check_against_measurements": "This film and charge haven't been checked. In the method's main check, which it missed, singly charged ions' barriers in SiO₂ and As₂Se₃ were about a quarter too low. Six looser comparisons were from 56% too low to 31% too high, and four disputed or doubtful measurements were missed by factors of 2 to 9.", "known_errors": "Cells' barriers scatter by a median 21% of their mean. A missed chain leaves a barrier too high, and a missed site too low. Searched twice as hard from another seed, 11 barriers under 2.8 eV moved by a mean of 7% (37% at worst). Higher ones are usually too high: 11 moved by a mean of 12% (39% at worst), mostly downwards. The RPA, at r²SCAN's structures, differed from 113 full shells' barriers by a mean of 4%, and VASP's r²SCAN from 14 barriers by 1%. In cells four times as large, 9 barriers at charge +1 moved by a mean of 1.4%, and 3 other saddles weren't found again. Real films have rarer and deeper traps, and other defects, than a few small cells do.", "film_alone": {"atoms_in_a_cell": {"Ge": 34, "S": 68}, "density_g_per_cm3": 2.77, "r²SCAN_permittivity_at_Γ_as_a_median_of_three_cells": {"static": 6.29, "optical": 4.33}, "flaws_summed_over_these_cells": {"Ge with 2 bonds": 3, "Ge with 3 bonds": 2}}, "definitions": "A cell's barrier is the highest top on the lowest chain of hops found that takes the guest from its lowest site to a site at least 10 Å away, and counts from the lowest site. The search, in r²SCAN, pulled the guest from the low sites in many directions, ran elastic bands between some of them, converged the saddles that mattered, and relaxed to both sides of each. The other methods were run only at the first site and r²SCAN's one or two highest tops, so they can miss their own highest. It's that atom's own barrier, with no field and no other defect. The charge is the whole cell's, and the barrier has no correction for its images. The film's strain energy is that of its atoms as they stand, with the guest taken away, over the untouched film. Its lasting change compares the last site with the first, each emptied and relaxed. Two of the film's atoms count as bonded up to 0.33 Å over their covalent radii's sum, unless both are Si, Ge, B or P and they share two or more N, O or C neighbours. A bond is listed as broken or made only if their distance also changes by over 0.5 Å, and a metal's contacts with metals, Si or Ge aren't listed.", "this_charge's_mean_energy_over_the_stablest_at_mid-gap_eV": {"r²SCAN": 0.0, "HSE06": 0.0}, "mean_barrier_eV": {"r²SCAN": 2.28, "r²SCAN+rVV10": 2.27, "PBEsol": 1.96, "HSE06": 2.31, "DD-PBE0": 2.32}, "methods_spread_percent_of_r²SCAN's": 16, "methods_agree_on_the_cells'_order": true, "rates": {"about": "log₁₀ of the rate a second of such a move, from each method's mean barrier, with an assumed prefactor of 10¹³ a second, no field, and the film and the charge unchanged. An error of 0.2 eV is 1.5 powers of ten at 400 °C.", "100 °C": {"r²SCAN": -17.8, "r²SCAN+rVV10": -17.7, "PBEsol": -13.5, "HSE06": -18.2, "DD-PBE0": -18.3, "r²SCAN's_slowest_and_fastest_cells": [-23.2, -12.4]}, "400 °C": {"r²SCAN": -4.1, "r²SCAN+rVV10": -4.0, "PBEsol": -1.7, "HSE06": -4.3, "DD-PBE0": -4.4, "r²SCAN's_slowest_and_fastest_cells": [-7.1, -1.1]}}, "by_cell": {"cell 1": {"search": "1121 pulls (435 of them drawing together atoms of the film that had lost a bond) and 20 bands met 819 sites and 56 converged saddles, in 58,787 force calls, of which the last 8,035 gained little or nothing.", "barrier_eV": {"r²SCAN": 2.68, "r²SCAN+rVV10": 2.68, "PBEsol": 2.35, "HSE06": 2.74, "DD-PBE0": 2.74}, "r²SCAN": {"lowest_site": {"film's_bonds_changed": {"broken": {"Ge–S": 7, "S–S": 3}, "made": {"Ge–S": 9}}, "neighbours_Å": "S 2.25, S 2.33, S 2.41, S 2.42", "guest's_Bader_charge_e": 1.78, "cell's_moment_μB": 1.0, "guest's_Hirshfeld_moment_μB": 0.74, "highest_filled_level": {"share_on_the_guest": 0.52}, "film's_strain_energy_eV": 3.82, "atoms_within_3.6_Å_of_the_guest_xyz": "S -0.19 2.24 0.01; S 2.30 -0.33 0.20; S -0.70 -1.21 -1.97; S -0.18 -0.31 2.39; Ge 2.06 -0.83 2.35; Ge -0.05 2.16 2.44"}, "highest_top": {"distance_from_the_lowest_site_Å": 9.6, "film's_bonds_changed_since_then": {"broken": {"Ge–S": 3}, "made": {"Ge–S": 3}}, "neighbours_Å": "S 2.14, S 2.31, S 2.64, S 2.65, S 2.73, Ge 3.16", "guest's_Bader_charge_e": 1.75, "cell's_moment_μB": 1.0, "guest's_Hirshfeld_moment_μB": 0.54, "highest_filled_level": {"share_on_the_guest": 0.35}, "film's_strain_energy_eV": 5.24, "atoms_within_3.6_Å_of_the_guest_xyz": "S -0.31 1.78 -1.15; S -1.12 -1.76 -1.00; S -0.35 0.72 2.52; S 2.51 0.23 -0.84; S 1.29 -2.04 1.29; Ge 2.85 -0.33 1.31; Ge 0.36 -1.35 3.20"}, "hops": [{"top_eV": 2.15, "neighbours_at_the_top_Å": "S 2.17, S 2.42, S 2.51, S 2.69, S 2.85", "next_site_eV": 1.16, "neighbours_there_Å": "S 2.13, S 2.50, S 2.51, S 2.53, S 2.67, Ge 3.11", "guest_moves_Å": 2.0, "film's_largest_move_Å": 4.5, "lesser_sites_passed": 2}, {"top_eV": 2.4, "neighbours_at_the_top_Å": "S 2.28, S 2.30, S 2.47, S 2.49, S 2.67", "next_site_eV": 0.26, "neighbours_there_Å": "S 2.29, S 2.38, S 2.45, S 2.46, S 2.48", "guest_moves_Å": 4.0, "film's_largest_move_Å": 3.1, "lesser_sites_passed": 9}, {"top_eV": 1.35, "neighbours_at_the_top_Å": "S 2.29, S 2.34, S 2.37, S 2.44, S 3.04", "next_site_eV": 0.22, "neighbours_there_Å": "S 2.24, S 2.38, S 2.43, S 2.48, S 2.74", "guest_moves_Å": 1.3, "film's_largest_move_Å": 2.2}, {"top_eV": 2.64, "neighbours_at_the_top_Å": "S 2.14, S 2.34, S 2.60, S 2.78, S 3.10", "next_site_eV": 1.45, "neighbours_there_Å": "S 2.13, S 2.40, S 2.57, S 2.60, S 2.67", "guest_moves_Å": 5.4, "film's_largest_move_Å": 6.6, "lesser_sites_passed": 5}, {"top_eV": 2.68, "neighbours_at_the_top_Å": "S 2.14, S 2.31, S 2.64, S 2.65, S 2.73, Ge 3.16", "next_site_eV": 0.61, "neighbours_there_Å": "S 2.13, S 2.33, S 2.43, S 2.53, Ge 2.71", "guest_moves_Å": 2.2, "film's_largest_move_Å": 1.5, "lesser_sites_passed": 2}, {"top_eV": 2.13, "neighbours_at_the_top_Å": "S 2.16, S 2.24, S 2.36, S 2.72, S 3.03", "next_site_eV": 1.52, "neighbours_there_Å": "S 2.19, S 2.36, S 2.40, S 2.66, S 2.72", "guest_moves_Å": 2.1, "film's_largest_move_Å": 2.2}], "film's_bonds_changed_at_the_end": {"broken": {"Ge–S": 4}, "made": {"Ge–S": 4}}, "lasting_change_in_the_film_eV": -0.25}}, "cell 2": {"search": "5 paths that a learned potential proposed, 372 pulls (125 of them drawing together atoms of the film that had lost a bond) and 18 bands met 267 sites and 56 converged saddles, in 19,996 force calls, of which the last 4,412 gained little or nothing.", "barrier_eV": {"r²SCAN": 1.88, "r²SCAN+rVV10": 1.86, "PBEsol": 1.58, "HSE06": 1.89, "DD-PBE0": 1.91}, "r²SCAN": {"lowest_site": {"film's_bonds_changed": {"broken": {"Ge–S": 4, "S–S": 1}, "made": {"Ge–S": 3}}, "neighbours_Å": "S 2.16, S 2.48, S 2.58, S 2.61, S 2.74, S 2.89", "guest's_Bader_charge_e": 1.77, "cell's_moment_μB": 1.0, "guest's_Hirshfeld_moment_μB": 0.8, "highest_filled_level": {"share_on_the_guest": 0.57}, "film's_strain_energy_eV": 5.16, "atoms_within_3.6_Å_of_the_guest_xyz": "S -0.12 0.61 -2.06; S -2.19 -0.70 0.92; S 2.56 0.19 0.26; S 0.10 -2.49 -0.76; S -0.95 2.48 0.67; S 0.85 -0.60 2.69; Ge -2.45 1.24 1.86"}, "highest_top": {"distance_from_the_lowest_site_Å": 1.5, "film's_bonds_changed_since_then": {"made": {"Ge–S": 2}}, "neighbours_Å": "S 2.44, S 2.47, S 2.53, S 2.66, S 2.67, S 3.16", "guest's_Bader_charge_e": 1.63, "cell's_moment_μB": 1.0, "guest's_Hirshfeld_moment_μB": 1.25, "film's_strain_energy_eV": 3.53, "atoms_within_3.6_Å_of_the_guest_xyz": "S 0.33 -1.38 1.99; S 2.43 -0.47 0.02; S -2.15 -1.32 -0.05; S 0.79 2.05 1.50; S -1.83 1.93 -0.25; S 1.07 -0.44 -2.94; Ge -3.09 0.40 0.88; Ge -1.35 2.54 1.89; Ge 2.15 -2.44 1.28"}, "hops": [{"top_eV": 1.88, "neighbours_at_the_top_Å": "S 2.44, S 2.47, S 2.53, S 2.66, S 2.67, S 3.16", "next_site_eV": 1.11, "neighbours_there_Å": "S 2.36, S 2.57, S 2.64, S 2.68, S 2.68, S 2.71, Ge 2.71", "guest_moves_Å": 3.1, "film's_largest_move_Å": 2.1, "lesser_sites_passed": 2}, {"top_eV": 1.86, "neighbours_at_the_top_Å": "S 2.35, S 2.48, S 2.62, S 2.63, S 2.67, Ge 2.70", "next_site_eV": 1.0, "neighbours_there_Å": "S 2.27, S 2.35, S 2.50, S 2.65, Ge 2.67, S 2.87", "guest_moves_Å": 1.4, "film's_largest_move_Å": 1.7}, {"top_eV": 1.3, "neighbours_at_the_top_Å": "S 2.22, S 2.40, S 2.47, S 2.55, Ge 2.69, S 3.00", "next_site_eV": 0.6, "neighbours_there_Å": "S 2.38, S 2.41, S 2.48, S 2.54, S 2.60, Ge 2.61", "guest_moves_Å": 0.9, "film's_largest_move_Å": 1.4, "lesser_sites_passed": 2}, {"top_eV": 1.74, "neighbours_at_the_top_Å": "S 2.12, Ge 2.53, S 2.55, S 2.56, S 3.08", "next_site_eV": 0.27, "neighbours_there_Å": "S 2.27, S 2.37, S 2.37, S 2.47, S 2.89", "guest_moves_Å": 4.7, "film's_largest_move_Å": 2.1, "lesser_sites_passed": 7}, {"top_eV": 1.66, "top_is": "the highest point of a pull or a band, as no saddle converged", "neighbours_at_the_top_Å": "S 2.16, S 2.46, S 2.50, S 2.63, S 2.68, S 2.88", "next_site_eV": 0.87, "neighbours_there_Å": "S 2.14, S 2.52, S 2.60, S 2.60, S 2.79, S 2.83", "guest_moves_Å": 2.5, "film's_largest_move_Å": 2.0, "lesser_sites_passed": 5}, {"top_eV": 1.54, "neighbours_at_the_top_Å": "S 2.13, S 2.48, S 2.49, S 2.54", "next_site_eV": 1.36, "neighbours_there_Å": "S 2.14, S 2.50, S 2.51, S 2.61, S 2.81, S 3.02", "guest_moves_Å": 1.9, "film's_largest_move_Å": 1.9}], "film's_bonds_changed_at_the_end": {"broken": {"Ge–S": 2}, "made": {"Ge–S": 3}}, "lasting_change_in_the_film_eV": -1.02}}}, "doubts": ["Some of these results are doubtful; see the notes after them."], "notes_on_the_results": {"doubts": ["At the lowest site in cell 1, the guest binds to or undoes a flaw of the cell's own (Ge with 2 bonds), which may hold some of the charge, and may be rarer in a real film.", "At the lowest site in cell 2, the guest binds to or undoes a flaw of the cell's own (Ge with 3 bonds), which may hold some of the charge, and may be rarer in a real film."]}, "run_times": ["further relaxations at one charge, in r²SCAN at the searches' cutoff, in our DFT code, 2 runs (103 atoms): 222 to 277 s each on one H100.", "a stretch of the search for hops, in r²SCAN at the searches' cutoff, in our DFT code, 8 runs (103 atoms): 723 to 4,230 s each on one H100.", "searches for saddles and their ends with a learned potential, and not DFT, 4 runs (103 atoms): 756 to 964 s each on one shared H100.", "single points in r²SCAN, with the search for lower states, in our DFT code, 8 runs (102 to 103 atoms): 322 to 3,427 s each on 8 vCPUs (AMD EPYC 9755).", "single points in r²SCAN, then r²SCAN+rVV10, then PBEsol, with the search for lower states, in our DFT code, 6 runs (103 atoms): 440 to 621 s each on 8 vCPUs (AMD EPYC 9755).", "single points in HSE06, then DD-PBE0, with the search for lower states, in our DFT code, 6 runs (103 atoms): 37 to 58 s each on one H100.", "relaxations of the film with the guest taken out, in r²SCAN at the searches' cutoff, in our DFT code, 2 runs (102 atoms): 776 to 1,180 s each on 4 vCPUs (AMD EPYC 9755).", "saddles from proposed paths, in r²SCAN at the searches' cutoff, in our DFT code (103 atoms): 399 s on one H100.", "bands that could complete a lower chain, in r²SCAN at the searches' cutoff, in our DFT code, 2 runs (103 atoms): 116 to 135 s each on one H100."]}